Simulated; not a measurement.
{"formula": "LaYMn4Si4", "space_group": "P4/mmm", "property": "electric field gradients and quadrupole couplings", "method": {"name": "r²SCAN", "program": "dft", "known_error": "In our tests on 74 crystals, none a known magnet or with a U, 83 quadrupole couplings lay typically 10% from the measured ones, but small ones can be far off, and in four salts with nearly degenerate d orbitals Fe's Mössbauer splittings were mostly 1.6 to 3 times too large."}, "notes": ["The gradients are for atoms at rest. Vzz is the tensor's principal value of largest size. A coupling is the size of eQVzz/h, for the isotope's tabulated quadrupole moment Q (Stone, IAEA, INDC(NDS)-0833, 2021). A site's number counts its element's sites in the structure's order.", "The gradients are those of the magnetic state, whose order, uneven filling of the orbitals or slight distortion can give a site a gradient or an asymmetry that the structure's symmetry forbids. Where it makes a site's atoms differ, the largest is given. An NQR line leaves out the hyperfine field of that order, which would split it.", "The remaining notes are on the crystal's structure and ground state.", "r²SCAN can give a metal moments that are too large, or that the real one lacks, and can choose the wrong order.", "r²SCAN's large moments on Mn made several metals' volumes over 5% too large in our tests."], "caution": "Some of these results are doubtful; see the notes after them.", "values": {"sites": {"La": {"Vzz_1e21_V_per_m2": -0.63, "asymmetry": 0.0, "isotope": "139La", "quadrupole_coupling_size_MHz": 3.13, "highest_NQR_line_MHz": 0.671}, "Y": {"Vzz_1e21_V_per_m2": -2.38, "asymmetry": 0.0}, "Mn": {"Vzz_1e21_V_per_m2": 0.29, "asymmetry": 0.45, "Vzz_axis": "at right angles to c", "isotope": "55Mn", "quadrupole_coupling_size_MHz": 2.35, "highest_NQR_line_MHz": 0.678}, "Si1": {"Vzz_1e21_V_per_m2": 2.25, "asymmetry": 0.0}, "Si2": {"Vzz_1e21_V_per_m2": 3.52, "asymmetry": 0.0}}}, "structure": {"cell": {"a": 4.09, "c": 10.56}, "sites": [["La", "1a", 0, 0, 0], ["Y", "1d", 0.5, 0.5, 0.5], ["Mn", "4i", 0, 0.5, 0.2571], ["Si", "2g", 0, 0, 0.3867], ["Si", "2h", 0.5, 0.5, 0.1218]], "relaxed_in": "r²SCAN", "starting_structure": "a calculated one from the Materials Project"}, "ground_state": {"method": "r²SCAN", "program": "dft", "energy_above_hull_meV_per_atom": 4, "magnetic_order": "antiferromagnetic"}, "notes_on_the_results": {"notes": ["By Löwdin's projections, Mn's d orbitals hold 5.65 electrons, and dxy + dx²−y² − (dxz + dyz)/2 − dz² is +0.04, with z along the axis of Vzz. These counts move charge from anions to cations, so they compare only between sites with like neighbours, and to about 0.03 electron. A positive imbalance makes Vzz more positive, but uneven p orbitals, which aren't counted, often outweigh it.", "At La, Y, Si1 and Si2, a coarser mesh of k-points may change the gradient by up to a quarter, or by 0.04 × 10²¹ V/m² where it is small."]}, "run_times": {"this_property": ["r²SCAN single point with electric field gradients, 2 runs (20 atoms, spin-polarised): 27 s (288 k-points) and 35 s (512 k-points) on 16 vCPUs (AMD EPYC).", "r²SCAN single point (20 atoms, 324 k-points, spin-polarised): 33 s on 16 vCPUs (AMD EPYC).", "Together these used 25 vCPU-minutes."]}}